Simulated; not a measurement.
{"formula": "V2CoIr5", "space_group": "Pbam", "property": "Mössbauer parameters", "of": {"nucleus": "193Ir"}, "method": {"name": "r²SCAN", "program": "dft", "known_error": "These runs use the DFT code's usual PAW data, as the ground state did."}, "notes": ["The hyperfine field rests on the calculated magnetic order, leaves out its orbital and dipolar parts, which can be as large, and isn't given as a value. It has hardly been tested at this nucleus, and may be several times off.", "Spin–orbit coupling is left out, which can move the gradients at and beside Ir. In our tests it moved some heavy elements' by next to nothing, and Bi's in Bi₂Se₃ by over half.", "The gradients are those of the magnetic state, whose order, uneven filling of the orbitals or slight distortion can give a site a gradient or an asymmetry that the structure's symmetry forbids.", "A range runs over a site's atoms, which the magnetic state makes differ.", "The remaining notes are on the crystal's structure and ground state.", "r²SCAN puts the magnetic metals Cr, Fe and Co too low in energy beside many of their compounds, so one that has been made can seem unstable, most of all where that element is among its competing phases.", "r²SCAN can give a metal moments that are too large, or that the real one lacks, and can choose the wrong order."], "structure": {"cell": {"a": 5.329, "b": 10.635, "c": 3.78}, "sites": [["V", "4g", 0.2505, 0.1227, 0], ["Co", "2b", 0, 0, 0.5], ["Ir", "2d", 0, 0.5, 0.5], ["Ir", "4g", 0.2337, 0.8802, 0], ["Ir", "4h", 0.0123, 0.2493, 0.5]], "relaxed_in": "r²SCAN", "starting_structure": "a calculated one from the Alexandria database"}, "values": {"sites": {"Ir1": {"isomer_shift_mm_per_s": 0.9, "quadrupole_splitting_mm_per_s": 1.33, "Vzz_1e21_V_per_m2": 8.58, "asymmetry": 0.16, "Vzz_axis": "at 46° to its shortest bond (to V)", "contact_hyperfine_field_T": null}, "Ir2": {"isomer_shift_mm_per_s": 0.93, "quadrupole_splitting_mm_per_s": {"from": 1.09, "to": 1.16}, "Vzz_1e21_V_per_m2": {"from": 6.9, "to": 7.44}, "asymmetry": {"from": 0.27, "to": 0.37}, "contact_hyperfine_field_T": null}, "Ir3": {"isomer_shift_mm_per_s": 0.82, "quadrupole_splitting_mm_per_s": {"from": -0.91, "to": -0.84}, "Vzz_1e21_V_per_m2": {"from": -5.79, "to": -5.43}, "asymmetry": {"from": 0.23, "to": 0.34}, "Vzz_axis": "at 79° to its shortest bond (to V)", "contact_hyperfine_field_T": null}}, "mean_isomer_shift_mm_per_s": 0.88}, "ground_state": {"method": "r²SCAN", "program": "dft", "energy_above_hull_meV_per_atom": 34, "magnetic_order": "antiferromagnetic"}, "notes_on_the_results": {"notes": ["The parameters are for atoms at rest. Velocities are for the γ ray of 73 keV. The splitting has the sign of eQVzz, for the ground level's tabulated quadrupole moment Q of +751 mb (Stone, IAEA, INDC(NDS)-0833, 2021). A site's number counts its element's sites in the structure's order.", "At Ir1 the calculation gives a contact hyperfine field of size 5.9 T.", "At Ir2 the calculation gives a contact hyperfine field of size 12.2 to 15.4 T.", "At Ir3 the calculation gives a contact hyperfine field of size 2.8 to 12.1 T.", "By Löwdin's projections in the DFT code, Ir1's d orbitals hold 7.92 electrons, and dxy + dx²−y² − (dxz + dyz)/2 − dz² is −0.06, with z along the axis of Vzz; Ir2's d orbitals hold 7.91 electrons, and dxy + dx²−y² − (dxz + dyz)/2 − dz² is −0.02, with z along the axis of Vzz; Ir3's d orbitals hold 7.91 electrons, and dxy + dx²−y² − (dxz + dyz)/2 − dz² is +0.03, with z along the axis of Vzz. These counts move charge from anions to cations, so they compare only between sites with like neighbours, and to about 0.03 electron. A positive imbalance makes Vzz more positive, but uneven p orbitals, which aren't counted, often outweigh it.", "The isomer shift is against Ir metal, from the density at the nucleus by a straight line that is fitted to the measured shifts of 7 sites. So few sites make the known error itself unsure, and five of them are complex ions, which we calculated in salts of our own choice."]}, "run_times": {"this_property": ["r²SCAN single point with electric field gradients (32 atoms, 224 k-points, spin-polarised): 10 min on 16 vCPUs (Intel Xeon).", "r²SCAN single point with electric field gradients on a coarser k-mesh as a check (32 atoms, 126 k-points, spin-polarised): 5.5 min on 16 vCPUs (Intel Xeon).", "r²SCAN single point (32 atoms, 224 k-points, spin-polarised): 7.8 min on 16 vCPUs (Intel Xeon).", "Together these used 6.3 vCPU-hours."]}}